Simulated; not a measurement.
{"material": "amorphous As₃₂Se₃₉Te₂₉", "nominal_atomic_percent": {"As": 32.0, "Se": 39.0, "Te": 29.0}, "how_its_cells_were_made": "A learned potential (a NEP) cooled 6 melts of about 100 atoms (starting temperature 1200 K) at 0.7 K/ps, under 0.3 GPa, and another, PET-MAD, annealed them. VASP, in r²SCAN+rVV10 without spin, then relaxed each glass's atoms and volume at 0 K. The melts were cooled under a load, which was chosen to bring six trial glasses near their measured densities. So fast a quench leaves more disorder than a real glass has, and the composition may really crystallise or unmix.", "cell": "Number 6 of 6. One cell's values scatter about the glass's.", "atoms_in_the_cell": {"As": 32, "Se": 39, "Te": 29}, "structure": {"method": "A learned potential's quench, last relaxed in r²SCAN+rVV10 by our DFT code.", "cubic_cell_side_angstrom": 14.628, "positions_angstrom": {"As": [[2.85, 13.79, 9.79], [9.44, 12.12, 11.33], [4.05, 3.74, 1.33], [7.77, 2.76, 6.46], [14.35, 13.33, 5.64], [1.16, 10.12, 5.03], [3.62, 10.84, 2.68], [4.27, 2.79, 10.32], [14.39, 12.04, 14.34], [6.26, 12.09, 1.03], [4.36, 7.3, 1.71], [9.78, 7.43, 2.52], [0.66, 7.86, 12.86], [9.32, 9.48, 8.74], [10.61, 2.07, 8.64], [5.58, 0.37, 7.66], [0.59, 3.96, 10.32], [13.8, 13.99, 2.37], [3.48, 9.76, 12.84], [13.97, 13.16, 10.8], [10.6, 0.35, 10.5], [4.51, 11.86, 11.91], [10.88, 14.54, 5.07], [5.0, 0.43, 10.1], [9.48, 6.0, 7.87], [2.33, 6.11, 8.04], [7.48, 12.71, 5.92], [7.02, 6.5, 13.24], [4.48, 8.74, 8.07], [9.28, 5.38, 1.14], [9.92, 4.99, 4.56], [12.05, 7.2, 0.0]], "Se": [[2.08, 8.51, 8.01], [4.18, 11.75, 9.5], [0.38, 14.37, 0.28], [4.2, 2.36, 12.76], [13.71, 6.95, 11.22], [10.4, 7.84, 6.73], [4.74, 6.32, 7.8], [3.16, 1.52, 1.53], [4.63, 8.27, 11.31], [13.07, 3.44, 13.63], [10.79, 3.34, 5.91], [12.16, 12.48, 4.88], [10.15, 8.62, 0.4], [5.37, 2.69, 7.07], [1.56, 11.89, 3.4], [3.87, 12.34, 0.78], [11.48, 9.69, 9.92], [12.0, 6.47, 2.38], [2.08, 2.14, 9.63], [2.6, 13.34, 12.21], [6.77, 10.02, 14.44], [8.38, 7.43, 9.54], [4.58, 6.69, 4.04], [8.44, 13.97, 10.18], [6.83, 13.8, 14.04], [6.92, 5.17, 0.61], [12.71, 12.02, 1.48], [1.29, 9.92, 11.82], [8.29, 2.62, 8.83], [2.52, 8.89, 1.82], [13.9, 8.74, 0.03], [0.49, 11.48, 6.93], [4.66, 6.41, 12.76], [3.56, 14.04, 6.79], [12.69, 12.23, 12.62], [9.37, 13.92, 6.84], [2.21, 5.71, 10.45], [13.72, 0.88, 11.31], [9.09, 3.62, 2.77]], "Te": [[9.39, 13.87, 2.94], [12.4, 1.04, 13.68], [1.83, 5.03, 0.45], [7.44, 4.64, 11.43], [11.79, 4.14, 9.81], [14.59, 3.29, 4.56], [8.69, 10.98, 4.35], [13.56, 9.16, 4.04], [12.03, 13.07, 8.92], [6.94, 14.54, 4.04], [1.78, 2.89, 13.22], [9.59, 1.63, 13.09], [14.16, 3.2, 1.72], [4.83, 9.76, 5.65], [6.48, 8.85, 2.08], [3.54, 0.59, 3.9], [1.89, 1.55, 5.99], [13.97, 4.25, 7.97], [13.72, 0.31, 7.62], [13.7, 7.06, 5.83], [4.37, 4.06, 3.89], [1.25, 5.75, 4.62], [7.65, 10.3, 11.03], [7.55, 5.38, 5.93], [10.02, 4.34, 12.36], [7.52, 8.96, 5.94], [9.25, 13.05, 13.84], [11.41, 7.87, 11.7], [12.02, 1.38, 2.22]]}}, "density": {"method": "The volume that VASP's r²SCAN+rVV10 gave after the learned potential's quench.", "known_error": "It was about 4% under the measured density in 32 chalcogenide glasses and films.", "g_per_cm3": 4.87}, "thermal_conductivity": {"method": "Calculated by the harmonic theory of Allen and Feldman, in r²SCAN+rVV10 without spin, by our plane-wave PAW DFT code. That relaxed the cell's atoms again at its volume, to 0.003 eV/Å, and found its force constants by perturbation theory, at 300 eV and Γ. They were interpolated to 4×4×4 wavevectors, with the long-ranged forces of the Born charges. A mode's diffusivity sums its couplings to the others by the heat flux, and we gave that sum's delta function a Gaussian's standard deviation of 0.33 meV, which is four spacings of the lower half of the modes. The modes have Bose–Einstein statistics, and the structure is frozen at every temperature. Anharmonicity, the long free paths of sound waves, any electrons' heat and a film's interfaces are left out.", "known_error": "It usually reads low, and it failed its check on changes. For about 35 chalcogenide glasses and films at room temperature, it gave a median of about 0.75 of the measured value, and 0.6 to 1.15 for eight in ten. Most bulk selenides read about 0.7, as did Ge₂Sb₂Te₅, the best-measured film, while one laboratory's films and two Te-rich glasses mostly read high. It followed the changes among bulk Ge–Ga–Se glasses, but among like tellurides it did worse than assuming none. Other temperatures are unchecked, and many such glasses soften or crystallise below 600 K.", "cautions": ["Some of these results are doubtful; see the notes after them."], "at_300_k_w_per_m_k": 0.144, "along_x_y_and_z_at_300_k_w_per_m_k": [0.138, 0.138, 0.156], "by_temperature_w_per_m_k": {"100 K": 0.134, "150 K": 0.14, "200 K": 0.142, "250 K": 0.144, "300 K": 0.144, "400 K": 0.145, "500 K": 0.145, "600 K": 0.145}, "notes_on_the_results": {"cautions": ["In this cell, some interpolated modes away from Γ are imaginary, and are left out."]}}, "dielectric_response": {"method": "Perturbation theory in r²SCAN+rVV10 by our DFT code, on one shifted k-point, with the ions' part from the harmonic modes at Γ. One soft mode can dominate that part in a cell.", "known_error": "These weren't checked against measurements, and defect levels in a quenched cell's gap can inflate them. In 99 chalcogenide cells the electronic constant was a median 6% above that of a method in VASP, and the static one 9%. In this cell, the program warned that the k-points may be too few for this response.", "electronic_dielectric_constant": 11.6, "static_dielectric_constant": 23.1, "mean_born_charges_e": {"As": 1.71, "Se": -1.37, "Te": -0.05}}, "run_times": ["r²SCAN+rVV10 relaxation, perturbation theory with a field and Allen–Feldman sums in our DFT code (100 atoms): 1,093 s on 16 vCPUs (AMD EPYC)."]}